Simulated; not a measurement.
{"property": "adsorption energy", "adsorbate": "IMe", "adsorbate_name": "1,3-dimethylimidazol-2-ylidene", "adsorbate_formula": "C5H8N2", "surface": "Mo(110), with half a layer of O in threefold hollows (2×1)", "series": ["Adsorption of IMe on metals with adsorbed O, changing the metal, with its usual cover of O", "Adsorption of IMe on the metals, nitrides and oxides that meet in selective deposition, changing the surface"], "definition": "The energy of the slab with one adsorbate, less those of the relaxed clean slab and the free adsorbate, so that a negative one means binding. It has no zero-point, thermal or spin–orbit term.", "method": "Plane-wave PAW DFT, with a dipole correction and Gaussian smearing of 0.2 eV, extrapolated to none. r²SCAN+rVV10 relaxed the slabs at a cutoff of 570 eV with a Γ-centred 3×3 mesh. rev-vdW-DF2 and vdW-DF2 each relaxed the lowest structure and its references again, with no search of its own (so a looser form may be lower in it) and with the slab scaled to its own lattice, at 510 eV (570 for vdW-DF2). The free adsorbate is in a box, at Γ with 0.01 eV of smearing, relaxed from a conformer that the learned potential OrbMol chose. The DFT code's cutoffs are the middle of a smooth edge, and its single points have its search for lower electronic states. The slab's runs have no spin.", "slab": "The slab was cut from the bulk crystal, with 4 atomic layers. The lowest 2 are held at the bulk's places. Its cell has 64 Mo and 8 O, and one adsorbate on one side, which is 0.89 per nm².", "search": "The learned potential PET-MAD with D3 and another learned potential proposed poses from 240 starts and 48 further moves. DFT took a few steps in 10 trials, and went on to relax 4. The search was for the whole molecule, and didn't look for its reactions, whose products may lie much lower. Starts were put in contact, so a barrier may lie between the gas and a structure here.", "known_errors": "This sort of face wasn't checked against measurements. On others r²SCAN+rVV10 mostly bound small adsorbates too strongly, with mean errors of 23% for atoms, radicals and CO on bare metals, 31% for other molecules there and 41% on bare conducting compounds. Against the RPA on its own structures, on Cu, Ru, Mo and TiN, r²SCAN+rVV10 bound molecules more strongly by 0.42 eV on average (44%, in 38 cases), and atoms and radicals by 0.45 eV (12%, in 17). rev-vdW-DF2 did so by 21% and 13%. In 70 random cases, two searches that were at least as thorough as this one differed by over 0.05 eV in five (by up to 1.2 eV, or about 50%), and in a sixth only one of them found a minimum with the molecule whole. So a lower structure is missed in a few per cent or more. In 25 cases, 1.3 to 2 times the area moved the energy by 0.02 eV on average (1%), and 0.19 at most. On ten metallic faces two more held layers moved CO's and O's energies by 0.06 eV on average (2%), and by 0.13 at most.", "notes": ["The pattern of O is borrowed from W(110)."], "adsorption_energy_eV": {"r²SCAN+rVV10": -1.94, "rev-vdW-DF2": -1.78, "vdW-DF2": -1.42}, "agreement": "The 3 functionals agree on the sign. They span 0.52 eV, or 27% of r²SCAN+rVV10's value.", "log10_of_the_desorption_rate_per_s": {"about": "Only an estimate, which takes the binding energy for the barrier. Its prefactor of 1e16 per second is assumed, and could be off by two or three powers of ten. Each 0.1 eV of error in the energy is about another, and r²SCAN+rVV10 mostly binds too strongly, so the true rate is probably higher, and may lie outside the range. A reaction may come first.", "150 °C": {"r²SCAN+rVV10": -7, "range_over_the_functionals": [-7, -1]}, "300 °C": {"r²SCAN+rVV10": -1, "range_over_the_functionals": [-1, 4]}}, "in_r²SCAN+rVV10": {"geometry": {"about": "A bond here is a distance within 0.4 Å of the sum of two covalent radii, or 0.3 Å with H.", "binding": "1 of its C is bonded to 1 Mo of the surface.", "bonds_to_the_surface": {"adsorbate C (which had bonds to 2 N) to surface Mo (which had 1 O among its neighbours)": {"ang": [2.3], "bond_index_ICOBI": [0.52]}}, "height_of_its_lowest_C_over_the_outermost_O_ang": 1.3, "its_most_changed_bonds_free_and_adsorbed_ang": {"C–H": [[1.086, 1.103], [1.086, 1.089], [1.091, 1.088], [1.091, 1.088]], "C–N": [[1.383, 1.373], [1.364, 1.374], [1.383, 1.374], [1.364, 1.373]]}, "angles_free_and_adsorbed_deg": {"at its bonded C": [[101.7], [102.3]]}, "largest_move_in_the_slab_but_for_H_ang": {"Mo": 0.34}, "shortest_distance_to_its_periodic_images_ang": 4.87}, "parts_of_the_energy_eV": {"straining_the_slab": 0.51, "straining_the_adsorbate": 0.23, "between_its_periodic_images_without_the_slab": 0.01, "joining_the_two_in_those_shapes": -2.69}, "rVV10's_term_within_the_whole_eV": -0.59, "bader_charges_e": {"net_on_the_adsorbate's_atoms": 0.13, "at_its_closest_bonds_before_and_after": {"adsorbate C (which had bonds to 2 N)": [0.79, 0.71], "surface Mo (which had 1 O among its neighbours)": [0.37, 0.62]}}, "dipole_of_the_free_adsorbate_debye": 2.51, "work_function_clean_and_covered_eV": [5.17, 3.45], "d_band_centre_of_the_clean_site_from_the_fermi_level_eV": {"Mo": -0.37}, "other_relaxed_structures": [{"binding": "1 of its C is bonded to 3 Mo of the surface; 2 of its N are each bonded to 1 Mo of the surface.", "closest_bonds": ["adsorbate C (which had bonds to 2 N) to surface Mo (which had 2 O among its neighbours), 2.14 Å", "adsorbate C (which had bonds to 2 N) to surface Mo (which had 1 O among its neighbours), 2.27 Å"], "energy_from_the_same_zero_eV": -1.72}], "structure": {"about": "In Å, from the slab's nearest atom, with z along the outward normal.", "cell_ang": [[10.891, 0.0, 0.0], [-3.63, 10.268, 0.0], [0.0, 0.0, 29.0]], "adsorbate": ["C -2.44 -0.95 1.92", "N -3.07 0.34 2.13", "C -3.65 0.61 3.35", "C -4.02 1.90 3.33", "N -3.66 2.40 2.10", "C -3.74 3.81 1.84", "C -3.09 1.43 1.30", "H -1.51 -0.82 1.38", "H -2.20 -1.37 2.90", "H -3.11 -1.64 1.41", "H -3.73 -0.14 4.12", "H -4.49 2.52 4.08", "H -4.29 4.29 2.65", "H -2.75 4.25 1.75", "H -4.31 4.01 0.92"], "nearest_atoms_of_the_slab": ["O 0.00 0.00 0.00", "O -1.81 5.15 -0.03", "O -4.57 -2.60 -0.01", "Mo -2.39 1.62 -0.87", "Mo -3.27 4.31 -1.23", "Mo -1.48 -0.80 -1.22", "Mo -5.88 4.18 -1.16", "O -6.38 2.55 -0.01", "Mo -4.09 -0.96 -1.16", "O -0.82 2.64 0.08", "Mo -4.97 1.60 -1.12", "O -5.51 -0.04 0.01", "Mo -3.13 -3.53 -1.14", "O 0.84 -2.58 -0.01", "O -7.29 5.12 -0.02", "Mo -4.17 6.85 -1.20", "Mo -0.42 4.18 -1.15", "Mo 1.38 -0.95 -1.13"]}}, "as_the_other_functionals_relaxed_it": {"rev-vdW-DF2": {"lattice_longer_by_percent": 0.1, "bond_from_its_C_to_Mo_ang": 2.29}, "vdW-DF2": {"lattice_longer_by_percent": 2.7, "bond_from_its_C_to_Mo_ang": 2.37}}, "orbital_levels_from_the_vacuum_eV": {"about": "An empty level within 1.2 eV of the vacuum is left out.", "r²SCAN+rVV10": {"free_adsorbate": {"highest_filled": -5.04}}}, "runs_below": "They are those on the slab with its adsorbate, and any that ran out of memory. The references' had like inputs, and are left out with their warnings. The first steps were stopped after six on purpose, which the DFT code can call a failure.", "run_times": ["relaxations with a learned potential, and not DFT (87 atoms): 38 s on one shared H100.", "search for poses with the learned potential PET-MAD-S 1.6.0 and D3 (87 atoms): 899 s on 16 vCPUs (AMD EPYC).", "r²SCAN+rVV10 first steps from several poses in the DFT code, 3 runs (87 atoms): 777 to 2,026 s each on 8 vCPUs (AMD EPYC).", "r²SCAN+rVV10 relaxation, 4 runs (87 atoms): 159 to 2,052 s each on 8 vCPUs (AMD EPYC).", "r²SCAN+rVV10 single point, 3 runs (87 atoms): 263 to 469 s each on 16 vCPUs (AMD EPYC).", "run in the DFT code that needed more memory, 2 runs: 127 to 353 s each on 8 vCPUs (AMD EPYC).", "rev-vdW-DF2 relaxation (87 atoms): 1,222 s on 8 vCPUs (AMD EPYC).", "rev-vdW-DF2 single point (87 atoms): 80 s on 16 vCPUs (AMD EPYC).", "vdW-DF2 relaxation (87 atoms): 564 s on 16 vCPUs (AMD EPYC).", "vdW-DF2 single point (87 atoms): 108 s on 16 vCPUs (AMD EPYC)."]}